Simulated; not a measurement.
{"formula": "CsErZnTe3", "space_group": "Cmcm", "property": "relaxed structure and ground state", "method": {"name": "optB88-vdW", "program": "VASP 6.6.1", "in_general": "The crystal is relaxed with density functional theory in VASP, a plane-wave PAW code, using optB88-vdW, a nonlocal van der Waals functional, with spin. DFT starts from a learned potential's guess (PET-MAD or PET-OMat) where that lies near the starting structure, and from the starting structure too where the guess goes far. A few collinear magnetic orders are tried wherever a moment survives, and the relaxation keeps the starting symmetry unless such an order lowers it. All this is at 0 K, for perfectly ordered crystals, without zero-point energy, spin–orbit coupling or a Hubbard U. VASP gives the energies, forces and stresses, and our own optimiser moves the atoms and the cell, with the stress corrected for the finite cutoff.", "caveats": ["Holding 4f in the core can leave false steps in formation energy against La and Lu, which keep it in the valence. We haven't measured them in optB88-vdW. A frozen 4f shell overstates the lanthanides' contraction. In our r²SCAN tests against measured cells, insulators' volumes were typically 2% too large with Pr or Nd and 1 to 2% too small with Dy to Tm, against 0.5% too large with Y, La or Lu.", "Spin–orbit coupling, which is left out, may narrow this gap. In our tests on 257 tellurides, pooled over methods from PBE and r²SCAN to hybrids and G₀W₀, it took 0.2 eV off the gap in the median, and up to 0.6.", "Our PAW files hold the 4f electrons of Er in the core, as those of a trivalent ion, so its 4f moments and levels are left out unless a method treats that shell by name."]}, "notes": ["Er is calculated as trivalent, with its 4f electrons held in the core, so their moment and levels are left out.", "Holding 4f in the core can leave false steps in formation energy against La and Lu, which keep it in the valence. We haven't measured them in optB88-vdW. A frozen 4f shell overstates the lanthanides' contraction. In our r²SCAN tests against measured cells, insulators' volumes were typically 2% too large with Pr or Nd and 1 to 2% too small with Dy to Tm, against 0.5% too large with Y, La or Lu."], "values": {"volume_Å3_per_atom": 35.63, "density_g_per_cm3": 5.81, "formation_energy_eV_per_atom": -1.143, "band_gap_eV": 1.34, "least_direct_gap_eV": 1.34, "magnetic_order_without_4f_moments": "none"}, "structure": {"cell": {"a": 4.392, "b": 16.766, "c": 11.612}, "sites": [["Cs", "4c", 0, 0.2543, 0.25], ["Er", "4a", 0, 0, 0], ["Zn", "4c", 0, 0.5408, 0.25], ["Te", "4c", 0, 0.9407, 0.25], ["Te", "8f", 0, 0.3769, 0.554]], "relaxed_in": "optB88-vdW", "starting_structure": "a measured one from the Crystallography Open Database", "before_relaxation": {"space_group": "Cmcm", "cell": {"a": 4.36, "b": 16.706, "c": 11.534}, "sites": [["Cs", "4c", 0, 0.2552, 0.25], ["Er", "4a", 0, 0, 0], ["Zn", "4c", 0, 0.5398, 0.25], ["Te", "4c", 0, 0.9412, 0.25], ["Te", "8f", 0, 0.3779, 0.5552]]}}, "measured": ["Measured at 153 K: a = 4.360 Å, b = 16.706 Å and c = 11.534 Å (Yao et al., Inorganic Chemistry, 2004; COD 4312036). The relaxed volume is 1.8% larger. In the measured cell, the relaxed fractional coordinates put every atom within 0.03 Å of its measured place."], "notes_on_the_results": {"notes": ["Relaxed CsErZnTe₃: space group Cmcm, 12 atoms in the primitive cell, 35.63 Å³ per atom, 5.81 g/cm³", "Neighbours: Cs has 8 Te (2 at 3.82, 4 at 3.85 and 2 at 4.08 Å). Er has 6 Te (2 at 3.07 and 4 at 3.08 Å) [ErTe₆ octahedron]. Zn has 4 Te (2 at 2.66 and 2 at 2.76 Å) [ZnTe₄ tetrahedron, angles 105 to 118°]. Te1 has 2 Zn at 2.76 Å (105° apart), 2 Er at 3.07 Å and 2 Cs at 3.82 Å. Te2 has 1 Zn at 2.66 Å, 2 Er at 3.08 Å and 3 Cs (2 at 3.85 and 1 at 4.08 Å). The shortest Er–Zn distance is 3.70 Å.", "Formation energy: −1.143 eV per atom, from bcc Cs (space group Im-3m), hcp Er (space group P6_3/mmc), hcp Zn (space group P6_3/mmc) and trigonal Te (space group P3_121).", "Magnetism: no moments survive from a start with parallel spins. Er's 4f moment is left out, since its 4f electrons are held in the core.", "Band gap (optB88-vdW): 1.34 eV, direct, at Γ. Spin–orbit coupling, which is left out, may narrow this gap. In our tests on 257 tellurides, pooled over methods from PBE and r²SCAN to hybrids and G₀W₀, it took 0.2 eV off the gap in the median, and up to 0.6."]}, "run_times": {"this_calculation": ["VASP, optB88-vdW single point (12 atoms, 12 k-points, spin-polarised, light settings): 67 s on 16 vCPUs (Intel Xeon).", "The learned potential PET-OMat, finite-difference Hessian to precondition DFT's relaxation, 2 runs (12 atoms): 12 to 14 s each on 4 vCPUs (Intel Xeon).", "VASP, optB88-vdW relaxation, 2 runs (12 atoms): 2.4 min (12 k-points, 4 steps) and 4.7 min (81 k-points, 3 steps) on 16 vCPUs.", "VASP, optB88-vdW single point with band energies (12 atoms, 24 k-points, bands at 52 k-points): 2.4 min on 16 vCPUs (Intel Xeon).", "Together these used 2.9 vCPU-hours."]}}